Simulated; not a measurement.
{"formula": "Li8IrO6", "space_group": "R-3", "property": "magnetic ground state among collinear orders", "method": {"name": "r²SCAN", "program": "The DFT code, and the DFT code for spin–orbit coupling, in r²SCAN's locally collinear form", "known_error": "On insulators without a U in our tests, it told rightly whether a magnet has a net moment or is an antiferromagnet in 124 of 135, missed measured ordered moments by 0.4 μB on average, and gave an order to 9 of 22 that really have none. Its competing phases and elements may have used one too. Put on one zero, their energies agreed within 0.13 meV per atom in nine of ten, but about one magnetic run in fifty ended in another state."}, "notes": ["The moments are spins alone, and a site's is that within a sphere whose radius is about 0.4 of its atom's shortest bond. That holds only a third to three quarters of a 4d or 5d ion's spin.", "The values with spin–orbit coupling rest on a further run, with no atom moved and the spins started along c. All the others leave it out.", "The magnetic orders were compared without spin–orbit coupling, which is strong on Ir, and can change which is lowest."], "caution": "Some of these results are doubtful; see the notes after them.", "structure": {"cell": {"a": 5.387, "c": 14.914}, "sites": [["Li", "6c", 0, 0, 0.3415], ["Li", "18f", 0.0159, 0.3676, 0.8827], ["Ir", "3a", 0, 0, 0], ["O", "18f", 0.0106, 0.3158, 0.0801]], "relaxed_in": "r²SCAN", "starting_structure": "a calculated one from the Materials Project"}, "values": {"magnetic_order": "antiferromagnetic", "kind_of_order_is_decided_in_this_method": true, "net_moment_μB_per_formula_unit": 0.0, "site_moments_μB": {"Ir": [0.5, -0.5], "O": [0.04, -0.04]}, "with_spin_orbit": {"sizes_of_spin_moments_μB": {"Ir": 0.03}}, "without_it_on_the_same_k_points": {"sizes_of_spin_moments_μB": {"Ir": 0.51}}, "list_of_orders": [{"order": "the ground state's order (spins opposed in 2/3 of the Ir–Ir pairs at 5.39 Å and 1/3 at 5.86 Å)", "energy_meV_per_magnetic_atom": -1.2}, {"order": "spins opposed in 2/3 of the Ir–Ir pairs at 5.39 Å and 2/3 at 5.86 Å", "energy_meV_per_magnetic_atom": -1.0}, {"order": "spins opposed in none of the Ir–Ir pairs at 5.39 Å and all at 5.86 Å", "energy_meV_per_magnetic_atom": -0.7}, {"order": "parallel spins", "energy_meV_per_magnetic_atom": 0}]}, "ground_state": {"method": "r²SCAN", "program": "The DFT code, and the DFT code for spin–orbit coupling, in r²SCAN's locally collinear form", "energy_above_hull_meV_per_atom": 13}, "notes_on_the_results": {"notes": ["By their coarse meshes of k-points, the list's energies can be several meV off.", "Spins are opposed in 2/3 of the Ir–Ir pairs at 5.39 Å and in 1/3 at 5.86 Å. The spins form alternating (101) layers, 4.5 Å apart.", "This is the lowest state found from five collinear starts. The list's distances and energies, per Ir, are from rougher runs with fewer k-points, on the structure relaxed from parallel spins. With the full k-points, and relaxed only where that promised a gain, this state lies 1.2 meV per Ir below parallel spins. Relaxing this order promised next to no gain, so its structure is the one to which the parallel start relaxed. The list leaves out the state without moments, which lies at +156.", "Without a U, the gap in r²SCAN of a compound with moments on an open d shell can be several times too narrow.", "The two runs' gaps are 0.53 eV with the coupling and 0.29 eV without it, and the gap that is given adds that change to the ground state's own. The spins' common axis was held where it started, and another may be lower in energy.", "With spin–orbit coupling, Ir's spin density can point many ways within each atom, and r²SCAN has no unique form for that. The run with it takes the locally collinear form, which follows the spin's direction at each point. The gap and Ir's spin can depend strongly on that choice, and on the code. The projected form, which is the DFT code's default and takes only the spin along one axis, tends to give narrower gaps, and the multicollinear form wider ones. None is known to be the most accurate.", "The integral of the spin density's size, whatever its direction, is 1.04 μB per formula unit with the coupling and 1.05 without it."]}}